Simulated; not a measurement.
{"series": "Ions by the loss of AsH3 from MCl4(AsH3), in the gas", "what_changes": "the central atom, M", "about": "These values are gathered from the members' own records, and the series may have further members that aren't given here. A pair of members is compared in the methods that have both. The methods disagree on it if two put it in opposite orders, each by more than any stated margin, and it's otherwise too close to tell if one is within that margin. Signs are counted likewise. A percentage is null where the mean size is within the margin. Agreement between methods doesn't show that they're right.", "quantities": [{"quantity": "the threshold at 0 K of dissociative ionisation, in eV", "methods_and_checks": ["A threshold is the least energy that an electron has to bring for the parts at rest, with no barrier or resonance calculated, and a negative one means that the step gives out energy. Single points in PySCF, in a triple-zeta basis with diffuse functions (quadruple zeta for CCSD(T)), on ωB97X-D3(BJ) structures, with a shared spin–orbit shift and, unless the value is vertical, zero-point energy. A member may never have been made. Each ion has the lowest form that any start reached. Other isomers weren't searched for, and may lie lower. The check that follows covers only the members that are marked as within it. On 16 measured thresholds of dissociative ionisation (of halomethanes, three hydrides and three carbonyls), ωB97M-V is off by a mean of 0.25 eV (2.1%), which passes the limit of 3% that was set beforehand, as do its trends."], "members": [{"member": "e⁻ + TiCl4(AsH3) → TiCl4⁺ + AsH3 + 2 e⁻", "ωB97M-V": 11.33, "PBE0-D3(BJ)": 11.26, "r²SCAN-D4": 11.13, "B2GP-PLYP-D3(BJ)": 11.45, "CCSD(T)": 11.4}, {"member": "e⁻ + ZrCl4(AsH3) → ZrCl4⁺ + AsH3 + 2 e⁻", "ωB97M-V": 11.58, "PBE0-D3(BJ)": 11.45, "r²SCAN-D4": 11.33, "B2GP-PLYP-D3(BJ)": 11.73, "CCSD(T)": 11.67}, {"member": "e⁻ + HfCl4(AsH3) → HfCl4⁺ + AsH3 + 2 e⁻", "ωB97M-V": 11.69, "PBE0-D3(BJ)": 11.56, "r²SCAN-D4": 11.45, "B2GP-PLYP-D3(BJ)": 11.85, "CCSD(T)": 11.78}], "agreement": {"margin": 0.05, "all methods": {"on_each_member's_sign": {"agree": 3, "disagree": 0}, "on_each_pair's_order": {"agree": 3, "disagree": 0}}, "PBE0-D3(BJ) against ωB97M-V": {"on_each_member's_sign": {"agree": 3, "disagree": 0}, "on_each_pair's_order": {"agree": 3, "disagree": 0}, "mean_difference": -0.11, "mean_absolute_difference_as_percent_of_the_mean_size": 1.0, "mean_absolute_difference_in_changes_between_members_as_percent_of_their_mean_size": 16.7}, "r²SCAN-D4 against ωB97M-V": {"on_each_member's_sign": {"agree": 3, "disagree": 0}, "on_each_pair's_order": {"agree": 3, "disagree": 0}, "mean_difference": -0.23, "mean_absolute_difference_as_percent_of_the_mean_size": 2.0, "mean_absolute_difference_in_changes_between_members_as_percent_of_their_mean_size": 13.9}, "B2GP-PLYP-D3(BJ) against ωB97M-V": {"on_each_member's_sign": {"agree": 3, "disagree": 0}, "on_each_pair's_order": {"agree": 3, "disagree": 0}, "mean_difference": 0.143, "mean_absolute_difference_as_percent_of_the_mean_size": 1.2, "mean_absolute_difference_in_changes_between_members_as_percent_of_their_mean_size": 11.1}, "CCSD(T) against ωB97M-V": {"on_each_member's_sign": {"agree": 3, "disagree": 0}, "on_each_pair's_order": {"agree": 3, "disagree": 0}, "mean_difference": 0.0833, "mean_absolute_difference_as_percent_of_the_mean_size": 0.7, "mean_absolute_difference_in_changes_between_members_as_percent_of_their_mean_size": 5.6}}}, {"quantity": "the threshold at 0 K of dissociative attachment, with the electron on what remains, in eV", "methods_and_checks": ["A threshold is the least energy that an electron has to bring for the parts at rest, with no barrier or resonance calculated, and a negative one means that the step gives out energy. Single points in PySCF, in a triple-zeta basis with diffuse functions (quadruple zeta for CCSD(T)), on ωB97X-D3(BJ) structures, with a shared spin–orbit shift and, unless the value is vertical, zero-point energy. A member may never have been made. Each ion has the lowest form that any start reached. Other isomers weren't searched for, and may lie lower. Thresholds of attachment aren't checked against measurements."], "members": [{"member": "e⁻ + TiCl4(AsH3) → TiCl4⁻ + AsH3", "note": "ωB97M-V is 0.38 eV from CCSD(T) for this value, so the main value is unsure. CCSD(T) is unsure, since its triples move it by 0.76 eV for this value.", "ωB97M-V": -3.09, "PBE0-D3(BJ)": -2.72, "r²SCAN-D4": -2.42, "B2GP-PLYP-D3(BJ)": -2.48, "CCSD(T)": -2.71}, {"member": "e⁻ + ZrCl4(AsH3) → ZrCl4⁻ + AsH3", "ωB97M-V": -1.41, "PBE0-D3(BJ)": -1.25, "r²SCAN-D4": -1.26, "B2GP-PLYP-D3(BJ)": -1.09, "CCSD(T)": -1.3}, {"member": "e⁻ + HfCl4(AsH3) → HfCl4⁻ + AsH3", "ωB97M-V": -0.9, "PBE0-D3(BJ)": -0.8, "r²SCAN-D4": -0.87, "B2GP-PLYP-D3(BJ)": -0.64, "CCSD(T)": -0.87}], "agreement": {"margin": 0.05, "all methods": {"on_each_member's_sign": {"agree": 3, "disagree": 0}, "on_each_pair's_order": {"agree": 3, "disagree": 0}}, "PBE0-D3(BJ) against ωB97M-V": {"on_each_member's_sign": {"agree": 3, "disagree": 0}, "on_each_pair's_order": {"agree": 3, "disagree": 0}, "mean_difference": 0.21, "mean_absolute_difference_as_percent_of_the_mean_size": 11.7, "mean_absolute_difference_in_changes_between_members_as_percent_of_their_mean_size": 12.3}, "r²SCAN-D4 against ωB97M-V": {"on_each_member's_sign": {"agree": 3, "disagree": 0}, "on_each_pair's_order": {"agree": 3, "disagree": 0}, "mean_difference": 0.283, "mean_absolute_difference_as_percent_of_the_mean_size": 15.7, "mean_absolute_difference_in_changes_between_members_as_percent_of_their_mean_size": 29.2}, "B2GP-PLYP-D3(BJ) against ωB97M-V": {"on_each_member's_sign": {"agree": 3, "disagree": 0}, "on_each_pair's_order": {"agree": 3, "disagree": 0}, "mean_difference": 0.397, "mean_absolute_difference_as_percent_of_the_mean_size": 22.0, "mean_absolute_difference_in_changes_between_members_as_percent_of_their_mean_size": 16.0}, "CCSD(T) against ωB97M-V": {"on_each_member's_sign": {"agree": 3, "disagree": 0}, "on_each_pair's_order": {"agree": 3, "disagree": 0}, "mean_difference": 0.173, "mean_absolute_difference_as_percent_of_the_mean_size": 9.6, "mean_absolute_difference_in_changes_between_members_as_percent_of_their_mean_size": 16.0}}}]}